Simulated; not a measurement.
{"formula": "Sr2MgWO6", "space_group": "I4/m", "property": "orbital make-up of the electronic states", "method": {"name": "r²SCAN, with Löwdin's projections of the states", "program": "our DFT code", "known_error": "In our tests on 61 crystals, our DFT code and VASP agreed within 0.05 eV on a centre and 1 point on a share nine times in ten, but another choice of orbitals often changes a share by 10 to 60% of itself, and typically moves a centre by 0.1 eV, or by 0.3 for an early metal's d and 0.7 for a metal's p."}, "notes": ["Our DFT code projects the states on free atoms' orbitals, made orthogonal by Löwdin's method, and our own script averages over energy, so counts and shares are approximate.", "A shell's centre is the mean energy of the middle 80% of its filled states, over all its element's atoms, and its marks are the means around their 10% and 90% points. Its count includes its share of the bonds, so a formally empty shell has one too.", "What a shell has below the lowest energy that is counted, as in the 2s bands of N, O and F, is left out, so its count can be short.", "Energies are from the valence-band top, and states are counted down to −12 eV. A shell may have gaps between its marks, so its centre is a mean and needn't be a level. Weight in a distant band can pull a mark far out, and the centre too.", "The shares of the highest filled and the lowest empty state are means over any states that are degenerate with them. Those within 0.3 eV can differ, since a flatter band nearby can outweigh that state.", "The rest of the states lies in shells that aren't named, such as most elements' outer s, or in no orbital, as between the atoms. Most metals' empty p shells aren't projected on, so their neighbours' counts and shares take in part of that weight.", "The empty d shell of Sr is projected on for the shares, and not for the counts.", "The d shell of Sr is wide enough to take in part of the neighbours' states, so its weight in the filled states can be too high.", "These states are calculated without spin–orbit coupling, which would split W 5d.", "The remaining notes are on the crystal's structure and ground state.", "In a wide-gap oxide of Ti, V, Nb, Ta, Mo or W, the gap in r²SCAN is typically 0 to 15% below the measured edge of absorption, by our tests."], "structure": {"cell": {"a": 5.57, "c": 7.971}, "sites": [["Sr", "4d", 0, 0.5, 0.25], ["Mg", "2a", 0, 0, 0], ["W", "2b", 0, 0, 0.5], ["O", "4e", 0, 0, 0.259], ["O", "8h", 0.2237, 0.2946, 0]], "relaxed_in": "r²SCAN", "starting_structure": "a calculated one from the Materials Project"}, "values": {"filled_shells": {"W 5d": {"electrons_per_atom": 3.1, "centre_eV": -4.16, "lower_mark_eV": -4.8, "upper_mark_eV": -3.4}, "O 2p": {"electrons_per_atom": 5.1, "centre_eV": -2.06, "lower_mark_eV": -4.5, "upper_mark_eV": -0.4}}, "shares_within_0.3_eV_of_the_valence_band_top_percent": {"O 2p": 97, "Sr 4d": 2, "the rest": 1}, "shares_within_0.3_eV_of_the_conduction_band_bottom_percent": {"W 5d": 64, "O 2p": 23, "Sr 4d": 8, "the rest": 5}, "shares_of_the_highest_filled_state_percent": {"O 2p": 98, "Sr 4d": 1, "the rest": 1}, "shares_of_the_lowest_empty_state_percent": {"W 5d": 69, "O 2p": 16, "Sr 4d": 10, "the rest": 5}}, "ground_state": {"method": "r²SCAN", "program": "our DFT code", "energy_above_hull_meV_per_atom": 0, "magnetic_order": "none"}, "run_times": {"this_property": ["Our DFT code, r²SCAN single point with density of states, 2 runs (10 atoms, 7×7×7 k-mesh, 14×14×14 k-mesh for the density of states): 13 to 17 s each on 16 vCPUs.", "Of these, the runs added for the analysis of the shells used 4.5 vCPU-minutes.", "Of these, the runs added for the analysis of the band edges used 3.5 vCPU-minutes."]}}